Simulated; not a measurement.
{"formula": "C17H13F5N2O2", "space_group": "P-1", "property": "electric field gradients and quadrupole couplings", "method": {"name": "r²SCAN+rVV10", "program": "dft", "known_error": "In our tests on 74 crystals, 83 quadrupole couplings of various elements lay typically 10% from the measured ones, and within 25% four times in five, though small ones can be far off."}, "notes": ["The gradients are for atoms at rest. Vzz is the tensor's principal value of largest size. A coupling is the size of eQVzz/h, for the isotope's tabulated quadrupole moment Q (Stone, IAEA, INDC(NDS)-0833, 2021). A site's number counts its element's sites in the structure's order.", "Our tests had no ²H, and no ¹⁴N in a molecule. Where water or a CH₃, NH₃ or NH₄ group turns, a measured coupling is an average, and can be far smaller.", "The remaining notes are on the crystal's structure and ground state.", "In a crystal of molecules, the gap in r²SCAN+rVV10 was typically 35 to 45% narrower than by G₀W₀ in our tests."], "caution": "Some of these results are doubtful; see the notes after them.", "structure": {"cell": {"a": 6.079, "b": 7.12, "c": 16.981, "alpha": 85.08, "beta": 81.52, "gamma": 86.39}, "sites": [["C", "2i", 0.0007, 0.3802, 0.1326], ["C", "2i", 0.0042, 0.8647, 0.0974], ["C", "2i", 0.0338, 0.7728, 0.3837], ["C", "2i", 0.0427, 0.333, 0.2709], ["C", "2i", 0.0592, 0.827, 0.2358], ["C", "2i", 0.0791, 0.1256, 0.8225], ["C", "2i", 0.0864, 0.6065, 0.7879], ["C", "2i", 0.1166, 0.1789, 0.541], ["C", "2i", 0.2165, 0.3066, 0.113], ["C", "2i", 0.2258, 0.8069, 0.0743], ["C", "2i", 0.2608, 0.2595, 0.2535], ["C", "2i", 0.2814, 0.7675, 0.2134], ["C", "2i", 0.329, 0.2889, 0.5266], ["C", "2i", 0.3427, 0.2471, 0.1729], ["C", "2i", 0.362, 0.7579, 0.1327], ["C", "2i", 0.4004, 0.1918, 0.3172], ["C", "2i", 0.4786, 0.2381, 0.4506], ["H", "2i", 0.0217, 0.2123, 0.4915], ["H", "2i", 0.1056, 0.0991, 0.9471], ["H", "2i", 0.1882, 0.0785, 0.6787], ["H", "2i", 0.1609, 0.0276, 0.5442], ["H", "2i", 0.2512, 0.0809, 0.804], ["H", "2i", 0.2837, 0.4402, 0.5221], ["H", "2i", 0.2914, 0.7984, 0.0118], ["H", "2i", 0.2933, 0.425, 0.3778], ["H", "2i", 0.3892, 0.733, 0.2582], ["H", "2i", 0.4246, 0.2607, 0.5765], ["H", "2i", 0.3612, 0.6978, 0.5531], ["H", "2i", 0.4881, 0.914, 0.5496], ["H", "2i", 0.5345, 0.7114, 0.1155], ["O", "2i", 0.2043, 0.6702, 0.3861], ["O", "2i", 0.4749, 0.9517, 0.6893], ["N", "2i", 0.0375, 0.1517, 0.6846], ["N", "2i", 0.3748, 0.2954, 0.3803], ["F", "2i", 0.0543, 0.6542, 0.6534], ["F", "2i", 0.1213, 0.5623, 0.9242], ["F", "2i", 0.2926, 0.5336, 0.7683], ["F", "2i", 0.3033, 0.2974, 0.0367], ["F", "2i", 0.449, 0.8168, 0.8501]], "relaxed_in": "r²SCAN+rVV10", "starting_structure": "a measured one from the Crystallography Open Database"}, "values": {"sites": {"C1": {"Vzz_1e21_V_per_m2": 3.84, "asymmetry": 0.69}, "C2": {"Vzz_1e21_V_per_m2": 3.0, "asymmetry": 0.13}, "C3": {"Vzz_1e21_V_per_m2": 3.51, "asymmetry": 0.59}, "C4": {"Vzz_1e21_V_per_m2": 4.14, "asymmetry": 0.62}, "C5": {"Vzz_1e21_V_per_m2": -3.11, "asymmetry": 0.03}, "C6": {"Vzz_1e21_V_per_m2": 2.53, "asymmetry": 0.26}, "C7": {"Vzz_1e21_V_per_m2": 4.28, "asymmetry": 0.39}, "C8": {"Vzz_1e21_V_per_m2": -0.76, "asymmetry": 0.6}, "C9": {"Vzz_1e21_V_per_m2": 4.19, "asymmetry": 0.42}, "C10": {"Vzz_1e21_V_per_m2": 2.78, "asymmetry": 0.1}, "C11": {"Vzz_1e21_V_per_m2": 0.65, "asymmetry": 0.26}, "C12": {"Vzz_1e21_V_per_m2": 2.66, "asymmetry": 0.35}, "C13": {"Vzz_1e21_V_per_m2": 1.04, "asymmetry": 0.94}, "C14": {"Vzz_1e21_V_per_m2": 3.89, "asymmetry": 0.72}, "C15": {"Vzz_1e21_V_per_m2": 3.06, "asymmetry": 0.11}, "C16": {"Vzz_1e21_V_per_m2": 2.81, "asymmetry": 0.18}, "C17": {"Vzz_1e21_V_per_m2": 2.9, "asymmetry": 0.26}, "H1": {"Vzz_1e21_V_per_m2": 2.77, "asymmetry": 0.01, "isotope": "2H", "quadrupole_coupling_size_MHz": 0.191, "highest_NQR_line_MHz": 0.144}, "H2": {"Vzz_1e21_V_per_m2": 2.87, "asymmetry": 0.06, "isotope": "2H", "quadrupole_coupling_size_MHz": 0.199, "highest_NQR_line_MHz": 0.152}, "H3": {"Vzz_1e21_V_per_m2": 3.06, "asymmetry": 0.21, "isotope": "2H", "quadrupole_coupling_size_MHz": 0.211, "highest_NQR_line_MHz": 0.17}, "H4": {"Vzz_1e21_V_per_m2": 2.74, "asymmetry": 0.02, "isotope": "2H", "quadrupole_coupling_size_MHz": 0.189, "highest_NQR_line_MHz": 0.143}, "H5": {"Vzz_1e21_V_per_m2": 2.79, "asymmetry": 0.08, "isotope": "2H", "quadrupole_coupling_size_MHz": 0.193, "highest_NQR_line_MHz": 0.148}, "H6": {"Vzz_1e21_V_per_m2": 2.73, "asymmetry": 0.03, "isotope": "2H", "quadrupole_coupling_size_MHz": 0.188, "highest_NQR_line_MHz": 0.143}, "H7": {"Vzz_1e21_V_per_m2": 2.89, "asymmetry": 0.07, "isotope": "2H", "quadrupole_coupling_size_MHz": 0.2, "highest_NQR_line_MHz": 0.153}, "H8": {"Vzz_1e21_V_per_m2": 3.04, "asymmetry": 0.21, "isotope": "2H", "quadrupole_coupling_size_MHz": 0.21, "highest_NQR_line_MHz": 0.169}, "H9": {"Vzz_1e21_V_per_m2": 2.91, "asymmetry": 0.06, "isotope": "2H", "quadrupole_coupling_size_MHz": 0.201, "highest_NQR_line_MHz": 0.154}, "H10": {"Vzz_1e21_V_per_m2": 2.65, "asymmetry": 0.03, "isotope": "2H", "quadrupole_coupling_size_MHz": 0.183, "highest_NQR_line_MHz": 0.139}, "H11": {"Vzz_1e21_V_per_m2": 2.73, "asymmetry": 0.04, "isotope": "2H", "quadrupole_coupling_size_MHz": 0.188, "highest_NQR_line_MHz": 0.143}, "H12": {"Vzz_1e21_V_per_m2": 2.74, "asymmetry": 0.05, "isotope": "2H", "quadrupole_coupling_size_MHz": 0.19, "highest_NQR_line_MHz": 0.144}, "H13": {"Vzz_1e21_V_per_m2": 2.87, "asymmetry": 0.06, "isotope": "2H", "quadrupole_coupling_size_MHz": 0.198, "highest_NQR_line_MHz": 0.152}, "O1": {"Vzz_1e21_V_per_m2": -15.5, "asymmetry": 0.25, "isotope": "17O", "quadrupole_coupling_size_MHz": 9.57, "highest_NQR_line_MHz": 2.84}, "O2": {"Vzz_1e21_V_per_m2": -14.4, "asymmetry": 0.4, "isotope": "17O", "quadrupole_coupling_size_MHz": 8.93, "highest_NQR_line_MHz": 2.6}, "N1": {"Vzz_1e21_V_per_m2": -6.58, "asymmetry": 0.36, "Vzz_axis": "at 87° to the line to its nearest atom, an H", "isotope": "14N", "quadrupole_coupling_size_MHz": 3.25, "highest_NQR_line_MHz": 2.73}, "N2": {"Vzz_1e21_V_per_m2": -7.13, "asymmetry": 0.36, "Vzz_axis": "at 90° to the line to its nearest atom, an H", "isotope": "14N", "quadrupole_coupling_size_MHz": 3.52, "highest_NQR_line_MHz": 2.96}, "F1": {"Vzz_1e21_V_per_m2": 28.6, "asymmetry": 0.16}, "F2": {"Vzz_1e21_V_per_m2": 29.0, "asymmetry": 0.16}, "F3": {"Vzz_1e21_V_per_m2": 29.1, "asymmetry": 0.12}, "F4": {"Vzz_1e21_V_per_m2": 29.1, "asymmetry": 0.13}, "F5": {"Vzz_1e21_V_per_m2": 28.7, "asymmetry": 0.17}}}, "ground_state": {"method": "r²SCAN+rVV10", "program": "dft", "energy_above_hull_meV_per_atom": 311, "magnetic_order": "none"}, "notes_on_the_results": {"notes": ["By Löwdin's projections, N1's p orbital along the axis of Vzz holds 1.58 electrons, and the two across it 1.25 each on average; N2's p orbital along the axis of Vzz holds 1.59 electrons, and the two across it 1.24 each on average. These counts move charge from anions to cations, so they compare only between sites with like neighbours, and to about 0.03 electron. In our tests such counts followed large changes of a gradient, but not always those of about 10%.", "Where the asymmetry is near 1, Vzz's sign and axis say little.", "The remaining notes are on the crystal's structure and ground state.", "Its volume ends 9% smaller than in the measured structure from which it began. The calculation leaves out thermal and zero-point expansion."]}, "run_times": {"this_property": ["r²SCAN+rVV10 single point with electric field gradients (78 atoms, 60 k-points): 34 s on 16 vCPUs (Intel Xeon).", "r²SCAN+rVV10 single point (78 atoms, 60 k-points): 97 s on 16 vCPUs (Intel Xeon).", "Together these used 35 vCPU-minutes."]}}